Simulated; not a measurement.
{"formula": "Zn2P2O7", "space_group": "C2", "property": "Bader charges", "method": {"name": "r²SCAN, with Bader's analysis of the density", "program": "our DFT code", "known_error": "In our tests on over 100 crystals, our DFT code's and VASP's mean charges of an element differed by 0.01 e in the median, and by about 0.3 e at most, in perchlorates, where our DFT code's match a calculation with all the electrons."}, "notes": ["Sites are numbered by element in the order of the structure's list, and are given only where an element's atoms differ by 0.05 e or more.", "A Bader charge is not an oxidation state: in a salt it's usually smaller, and in an alloy it also counts how the atoms share the space.", "Our own script averages the atoms' charges, and gives any maximum of the density on a bond between two like atoms of a non-metal or metalloid to those atoms.", "The remaining notes are on the crystal's structure and ground state.", "The gap in r²SCAN is typically 20 to 30% too narrow, by our tests."], "structure": {"cell": {"a": 9.489, "b": 5.047, "c": 7.003, "beta": 110.3}, "sites": [["Zn", "4c", 0.2253, 0, 0.6559], ["P", "4c", 0.0644, 0.984, 0.2114], ["O", "2a", 0, 0.147, 0], ["O", "4c", 0.0621, 0.8792, 0.7279], ["O", "4c", 0.1584, 0.1854, 0.3738], ["O", "4c", 0.1621, 0.7699, 0.1739]], "relaxed_in": "r²SCAN", "starting_structure": "a calculated one from the Open Quantum Materials Database"}, "values": {"mean_charges_e": {"Zn": 1.42, "P": 3.88, "O": -1.51}, "charges_of_unlike_sites_e": {"O1": -1.59, "O2": -1.51, "O3": -1.49, "O4": -1.5}, "mean_basin_volumes_Å3": {"Zn": 11.2, "P": 2.8, "O": 17.0}}, "ground_state": {"method": "r²SCAN", "program": "our DFT code", "energy_above_hull_meV_per_atom": 57, "magnetic_order": "none"}, "notes_on_the_results": {"notes": ["The basins leave out 7% of the cell, where the density is under 0.001 electrons per bohr³.", "The remaining notes are on the crystal's structure and ground state.", "The crystal lies 57 meV per atom above another structure of this formula, one from the Materials Project in space group Pbcm.", "Another structure of this formula, a measured one (COD 2310787) in space group C2/c, lies 54 meV per atom below the crystal."]}, "run_times": {"this_property": ["Our DFT code, r²SCAN single point with Bader charges (11 atoms, 240 k-points): 20 s on 4 vCPUs (AMD EPYC)."]}}